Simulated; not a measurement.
{"material": "amorphous Ge₂₇Sb₁₈Te₅₅", "nominal_atomic_percent": {"Ge": 27.0, "Sb": 18.0, "Te": 55.0}, "how_its_cells_were_made": "A learned potential (a NEP) cooled 6 melts of about 100 atoms (starting temperature 1200 K) at 2.1 to 6.3 K/ps, under 0.3 GPa, and another, PET-MAD, annealed them. VASP, in r²SCAN+rVV10 without spin, then relaxed each glass's atoms and volume at 0 K. The melts were cooled under a load, which was chosen to bring six trial glasses near their measured densities. So fast a quench leaves more disorder than a real glass has, and the composition may really crystallise or unmix.", "cell": "Number 1 of 4. One cell's values scatter about the glass's.", "atoms_in_the_cell": {"Ge": 27, "Sb": 18, "Te": 55}, "structure": {"method": "A learned potential's quench, last relaxed in r²SCAN+rVV10 by our DFT code.", "cubic_cell_side_angstrom": 14.978, "positions_angstrom": {"Ge": [[2.05, 12.73, 3.54], [12.23, 0.23, 7.15], [0.35, 2.87, 6.48], [1.35, 9.52, 10.56], [12.64, 9.64, 5.1], [8.97, 9.32, 13.56], [7.19, 14.64, 3.81], [10.06, 14.74, 5.85], [13.14, 11.57, 6.52], [5.78, 14.28, 11.64], [4.69, 9.96, 2.12], [5.89, 8.17, 5.63], [11.88, 4.14, 8.02], [13.55, 13.28, 14.22], [8.34, 7.3, 12.16], [1.83, 11.55, 14.96], [11.51, 2.1, 0.16], [12.07, 13.36, 2.55], [0.31, 5.15, 5.28], [9.39, 7.48, 4.87], [14.98, 13.38, 10.85], [12.68, 9.56, 1.35], [8.43, 1.64, 12.47], [11.38, 5.6, 0.3], [13.27, 1.96, 11.11], [2.5, 6.22, 8.8], [3.8, 1.92, 4.95]], "Sb": [[14.4, 8.34, 14.32], [3.98, 8.17, 13.69], [9.42, 3.88, 11.4], [2.84, 1.0, 9.99], [5.46, 9.67, 10.01], [0.78, 3.31, 2.32], [6.48, 4.64, 4.67], [7.66, 6.02, 8.47], [5.08, 0.31, 0.15], [4.96, 10.7, 5.78], [5.74, 14.79, 7.68], [9.21, 12.15, 5.98], [0.86, 2.03, 13.35], [13.68, 6.39, 11.03], [13.06, 6.09, 3.84], [12.3, 10.26, 11.32], [1.56, 13.58, 7.09], [9.48, 13.04, 12.75]], "Te": [[2.31, 5.29, 3.55], [9.37, 0.64, 14.71], [4.95, 5.9, 6.73], [11.29, 11.8, 14.86], [8.31, 5.22, 13.73], [9.06, 4.95, 5.94], [5.79, 1.9, 12.77], [6.79, 10.84, 3.62], [1.21, 1.28, 4.35], [13.51, 8.64, 9.32], [8.13, 8.78, 6.92], [1.48, 6.93, 11.47], [2.06, 8.89, 0.78], [4.54, 14.23, 5.15], [3.35, 8.8, 8.35], [7.18, 3.45, 9.63], [12.23, 3.64, 13.12], [10.88, 3.72, 2.11], [1.79, 14.4, 12.77], [0.73, 7.15, 6.93], [2.32, 3.43, 11.4], [14.82, 10.86, 12.61], [6.31, 1.72, 2.23], [2.74, 2.85, 0.37], [12.66, 2.58, 5.83], [14.38, 8.58, 3.43], [6.58, 7.11, 3.29], [10.58, 7.82, 1.59], [0.22, 0.51, 8.91], [7.24, 12.38, 7.98], [13.45, 0.53, 0.98], [3.58, 10.51, 12.1], [3.55, 12.93, 8.94], [14.3, 4.23, 9.25], [12.52, 14.25, 11.78], [10.18, 0.26, 3.27], [11.13, 1.98, 9.5], [6.26, 9.15, 14.97], [3.93, 12.53, 1.5], [11.77, 7.47, 6.3], [14.08, 5.89, 0.88], [2.49, 10.25, 4.52], [8.75, 10.75, 11.27], [8.28, 14.8, 10.55], [5.92, 7.03, 10.93], [10.95, 10.73, 3.47], [0.19, 11.35, 8.11], [3.74, 2.52, 7.64], [11.09, 11.77, 8.08], [7.85, 1.24, 6.0], [14.89, 11.97, 1.87], [11.58, 8.17, 13.08], [6.73, 13.08, 13.99], [9.98, 6.83, 10.07], [13.54, 13.72, 5.1]]}}, "density": {"method": "The volume that VASP's r²SCAN+rVV10 gave after the learned potential's quench.", "known_error": "It was about 4% under the measured density in 32 chalcogenide glasses and films.", "g_per_cm3": 5.52}, "thermal_conductivity": {"method": "Calculated by the harmonic theory of Allen and Feldman, in r²SCAN+rVV10 without spin, by our plane-wave PAW DFT code. That relaxed the cell's atoms again at its volume, to 0.003 eV/Å, and found its force constants by perturbation theory, at 300 eV and Γ. They were interpolated to 4×4×4 wavevectors. The long-ranged forces of the Born charges are left out in this cell, where the filled and empty levels at that k-point, which may be a defect's, lie within 0.5 eV, and the levels there are smeared by 0.05 eV. A mode's diffusivity sums its couplings to the others by the heat flux, and we gave that sum's delta function a Gaussian's standard deviation of 0.29 meV, which is four spacings of the lower half of the modes. The modes have Bose–Einstein statistics, and the structure is frozen at every temperature. Anharmonicity, the long free paths of sound waves, any electrons' heat and a film's interfaces are left out.", "known_error": "It usually reads low, and it failed its check on changes. For about 35 chalcogenide glasses and films at room temperature, it gave a median of about 0.75 of the measured value, and 0.6 to 1.15 for eight in ten. Most bulk selenides read about 0.7, as did Ge₂Sb₂Te₅, the best-measured film, while one laboratory's films and two Te-rich glasses mostly read high. It followed the changes among bulk Ge–Ga–Se glasses, but among like tellurides it did worse than assuming none. Other temperatures are unchecked, and many such glasses soften or crystallise below 600 K.", "at_300_k_w_per_m_k": 0.148, "along_x_y_and_z_at_300_k_w_per_m_k": [0.146, 0.144, 0.155], "by_temperature_w_per_m_k": {"100 K": 0.139, "150 K": 0.145, "200 K": 0.147, "250 K": 0.148, "300 K": 0.148, "400 K": 0.149, "500 K": 0.149, "600 K": 0.149}}, "notes_on_the_results": {"remarks": ["4 of the 6 melts showed Bragg peaks at first, and ended amorphous only when cooled again, faster.", "2 of the 6 melts ended with crystallites or stacked layers, and are left out."]}, "run_times": ["r²SCAN+rVV10 relaxation, perturbation theory and Allen–Feldman sums in our DFT code (100 atoms): 2,595 s on 16 vCPUs (AMD EPYC)."]}